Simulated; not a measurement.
{"formula": "Ni3FeS4", "space_group": "P-43m", "property": "magnetic moments under pressure", "method": {"name": "r²SCAN, from cells of slightly less and more volume with the shape and atoms relaxed, at 0 K", "program": "dft", "known_error": "In our tests of r²SCAN on three strongly magnetic metals, the net moment's fall with pressure was within 12% of the measured one in two of them, but three times too small in YFe₂, and in 29 crystals whose d ln m/d ln V was 1 or more, another meta-GGA found no magnetic order in half, and typically differed by a factor of two in the rest."}, "notes": ["The remaining notes are on the crystal's structure and ground state.", "Without a U, r²SCAN can turn an insulating sulfide or selenide with moments into a metal, as r²SCAN did GaV₄S₈ in our tests, though most such metals had no gap in HSE06 either.", "r²SCAN can give a metal moments that are too large, or that the real one lacks, and can choose the wrong order."], "values": {"log_moment_slope_with_log_volume": 2.01, "hydrostatic_bulk_modulus_GPa": 53.1}, "structure": {"cell": {"a": 5.147}, "sites": [["Ni", "3c", 0, 0.5, 0.5], ["Fe", "1b", 0.5, 0.5, 0.5], ["S", "4e", 0.2554, 0.2554, 0.2554]], "relaxed_in": "r²SCAN", "starting_structure": "a calculated one from the Open Quantum Materials Database"}, "ground_state": {"method": "r²SCAN", "program": "dft", "energy_above_hull_meV_per_atom": 43, "magnetic_order": "ferrimagnetic"}, "notes_on_the_results": {"notes": ["With 2% less and more volume (steps of 0.02 in ln V), and the shape and atoms relaxed, in the same magnetic order, the pressure changes by +1.11 and −1.01 GPa, which is a bulk modulus of 53.1 GPa.", "The integral of the spin density's size, which is 0.58 μB per atom, changes by −3.66% when squeezed and by +4.38% when stretched, so d ln m/d ln V is 2.01. The net moment changes by +0.022 and −0.047 μB per formula unit."]}, "run_times": {"this_property": ["r²SCAN relaxation in a fixed cell, 3 runs (8 atoms, 686 k-points, spin-polarised, 3 steps): 13 to 17 s each on 16 vCPUs (AMD EPYC), summing to 45 s."]}}